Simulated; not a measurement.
{"formula": "KCaIBr2", "space_group": "Cmcm", "property": "band gap", "method": {"name": "HSE06, without phonons or spin–orbit coupling, but for the values that name the coupling", "program": "dft"}, "notes": ["The change that spin–orbit coupling makes to the gap is from HSE06 made self-consistent with it."], "structure": {"cell": {"a": 4.257, "b": 13.713, "c": 11.662}, "sites": [["K", "4c", 0, 0.2264, 0.25], ["Ca", "4a", 0, 0, 0], ["I", "4c", 0, 0.926, 0.25], ["Br", "8f", 0, 0.3638, 0.5554]], "relaxed_in": "r²SCAN+rVV10", "starting_structure": "a calculated one, made by putting other elements into a structure from the Materials Project or the Crystallography Open Database and relaxing it with the learned potential PET-OMat"}, "values": {"band_gap_eV": 4.85, "gap_type": "direct", "valence_top_at": "Γ", "conduction_bottom_at": "Γ", "least_direct_gap_eV": 4.85, "band_gap_with_spin_orbit_eV": 4.7, "least_direct_gap_with_spin_orbit_eV": 4.7}, "ground_state": {"method": "r²SCAN+rVV10", "program": "dft", "energy_above_hull_meV_per_atom": 17, "band_gap_eV": 4.22, "band_gap_with_spin_orbit_eV": 4.08, "magnetic_order": "none"}, "notes_on_the_results": {"on_the_method": {"known_error": "In our tests on ten ionic halides to which it gave 4 to 6 eV, HSE06 was 1.1 to 2.6 eV narrower than the measured band gap."}}, "run_times": {"this_property": ["HSE06 single point with band energies (10 atoms, 20 k-points, bands at 4 k-points): 21 s on 16 vCPUs (Intel Xeon).", "HSE06 single point (10 atoms, 12 k-points): 7 s on 16 vCPUs (Intel Xeon).", "HSE06+SOC single point (10 atoms, 12 k-points): 39 s on 16 vCPUs (Intel Xeon).", "Together these used 18 vCPU-minutes."]}}